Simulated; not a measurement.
{"formula": "La4Al3O10", "space_group": "I4/mmm", "property": "electric field gradients and quadrupole couplings", "method": {"name": "r²SCAN", "program": "dft", "known_error": "In our tests on 74 crystals, 83 quadrupole couplings of various elements lay typically 10% from the measured ones, and within 25% four times in five, though small ones can be far off."}, "notes": ["The gradients are for atoms at rest. Vzz is the tensor's principal value of largest size. A coupling is the size of eQVzz/h, for the isotope's tabulated quadrupole moment Q (Stone, IAEA, INDC(NDS)-0833, 2021). A site's number counts its element's sites in the structure's order."], "values": {"sites": {"La1": {"Vzz_1e21_V_per_m2": -4.92, "asymmetry": 0.0, "isotope": "139La", "quadrupole_coupling_size_MHz": 24.5, "highest_NQR_line_MHz": 5.25}, "La2": {"Vzz_1e21_V_per_m2": 0.35, "asymmetry": 0.0, "isotope": "139La", "quadrupole_coupling_size_MHz": 1.73, "highest_NQR_line_MHz": 0.37}, "Al1": {"Vzz_1e21_V_per_m2": 0.18, "asymmetry": 0.0, "Vzz_axis": "along c (towards a neighbouring O)", "isotope": "27Al", "quadrupole_coupling_size_MHz": 0.632, "highest_NQR_line_MHz": 0.19}, "Al2": {"Vzz_1e21_V_per_m2": 0.51, "asymmetry": 0.0, "Vzz_axis": "along c (towards a neighbouring O)", "isotope": "27Al", "quadrupole_coupling_size_MHz": 1.82, "highest_NQR_line_MHz": 0.546}, "O1": {"Vzz_1e21_V_per_m2": 1.84, "asymmetry": 0.06, "isotope": "17O", "quadrupole_coupling_size_MHz": 1.14, "highest_NQR_line_MHz": 0.342}, "O2": {"Vzz_1e21_V_per_m2": 1.88, "asymmetry": 0.0, "isotope": "17O", "quadrupole_coupling_size_MHz": 1.17, "highest_NQR_line_MHz": 0.35}, "O3": {"Vzz_1e21_V_per_m2": 0.31, "asymmetry": 0.0, "isotope": "17O", "quadrupole_coupling_size_MHz": 0.189, "highest_NQR_line_MHz": 0.057}, "O4": {"Vzz_1e21_V_per_m2": 2.18, "asymmetry": 0.21, "isotope": "17O", "quadrupole_coupling_size_MHz": 1.35, "highest_NQR_line_MHz": 0.401}}}, "structure": {"cell": {"a": 3.779, "c": 27.734}, "sites": [["La", "4e", 0, 0, 0.2962], ["La", "4e", 0, 0, 0.4318], ["Al", "2a", 0, 0, 0], ["Al", "4e", 0, 0, 0.1372], ["O", "4c", 0, 0.5, 0], ["O", "4e", 0, 0, 0.0685], ["O", "4e", 0, 0, 0.2081], ["O", "8g", 0, 0.5, 0.1368]], "relaxed_in": "r²SCAN", "starting_structure": "a calculated one from the Alexandria database"}, "ground_state": {"method": "r²SCAN", "program": "dft", "energy_above_hull_meV_per_atom": 45, "magnetic_order": "none"}, "notes_on_the_results": {"notes": ["By Löwdin's projections, Al1's p orbital along the axis of Vzz holds 0.46 electrons, and the two across it 0.46 each on average; Al2's p orbital along the axis of Vzz holds 0.46 electrons, and the two across it 0.46 each on average. These counts move charge from anions to cations, so they compare only between sites with like neighbours, and to about 0.03 electron. In our tests an imbalance of under 0.2 electron followed the gradient poorly.", "At La1, La2, O1, O2, O3 and O4, a coarser mesh of k-points may change the gradient by up to a quarter, or by 0.04 × 10²¹ V/m² where it is small."]}, "run_times": {"this_property": ["r²SCAN single point with electric field gradients (17 atoms, 1,152 k-points): 12 s on 16 vCPUs (AMD EPYC).", "r²SCAN single point with electric field gradients (17 atoms, 484 k-points): 33 s on 4 vCPUs (AMD EPYC).", "r²SCAN single point (17 atoms, 484 k-points): 38 s on 4 vCPUs (AMD EPYC).", "Together these used 7.9 vCPU-minutes."]}}